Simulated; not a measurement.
{"formula": "Y2CrNiSi2C", "space_group": "Cm", "property": "electric field gradients and quadrupole couplings", "method": {"name": "r²SCAN", "program": "our DFT code", "known_error": "In our tests on 74 crystals, none a known magnet or with a U, 83 quadrupole couplings lay typically 10% from the measured ones, but small ones can be far off, and in four salts with nearly degenerate d orbitals Fe's Mössbauer splittings were mostly 1.6 to 3 times too large."}, "notes": ["The gradients are for atoms at rest. Vzz is the tensor's principal value of largest size. A coupling is the size of eQVzz/h, for the isotope's tabulated quadrupole moment Q (Stone, IAEA, INDC(NDS)-0833, 2021). A site's number counts its element's sites in the structure's order.", "The gradient at Ni is less sure than the known error says. In our repeats of gradients over 0.3 × 10²¹ V/m² that passed our other checks, our DFT code's and VASP's sizes differed by over a quarter at 17 of 48 sites of Ni and 12 of 44 of Ir, against 4% of all others.", "The gradients are those of the magnetic state, whose order, uneven filling of the orbitals or slight distortion can give a site a gradient or an asymmetry that the structure's symmetry forbids. Where it makes a site's atoms differ, the largest is given. An NQR line leaves out the hyperfine field of that order, which would split it.", "The remaining notes are on the crystal's structure and ground state.", "r²SCAN puts the magnetic metals Cr, Fe and Co too low in energy beside many of their compounds, so one that has been made can seem unstable, most of all where that element is among its competing phases.", "r²SCAN can give a metal moments that are too large, or that the real one lacks, and can choose the wrong order."], "caution": "The crystal's structure or ground state is in some doubt; see the notes after the results.", "values": {"sites": {"Y1": {"Vzz_1e21_V_per_m2": 3.7, "asymmetry": 0.55}, "Y2": {"Vzz_1e21_V_per_m2": 3.59, "asymmetry": 0.04}, "Cr": {"Vzz_1e21_V_per_m2": -3.89, "asymmetry": 0.28, "Vzz_axis": "at 19° to its shortest bond (to C)", "isotope": "53Cr", "quadrupole_coupling_size_MHz": 14.1, "highest_NQR_line_MHz": 7.15}, "Ni": {"Vzz_1e21_V_per_m2": 1.56, "asymmetry": 0.1, "isotope": "61Ni", "quadrupole_coupling_size_MHz": 6.1, "highest_NQR_line_MHz": 3.05}, "Si1": {"Vzz_1e21_V_per_m2": 4.01, "asymmetry": 0.42}, "Si2": {"Vzz_1e21_V_per_m2": -3.39, "asymmetry": 0.79}, "C": {"Vzz_1e21_V_per_m2": -2.44, "asymmetry": 0.42}}}, "structure": {"cell": {"a": 10.693, "b": 3.903, "c": 6.879, "beta": 128.99}, "sites": [["Y", "2a", 0, 0, 0], ["Y", "2a", 0.1269, 0, 0.5855], ["Cr", "2a", 0.363, 0, 0.2031], ["Ni", "2a", 0.7666, 0, 0.381], ["Si", "2a", 0.408, 0, 0.5925], ["Si", "2a", 0.7073, 0, 0.9806], ["C", "2a", 0.5583, 0, 0.2878]], "relaxed_in": "r²SCAN", "starting_structure": "a calculated one from the Open Quantum Materials Database"}, "ground_state": {"method": "r²SCAN", "program": "our DFT code", "energy_above_hull_meV_per_atom": 36, "magnetic_order": "ferromagnetic", "kind_of_order_is_decided_in_this_method": false}, "notes_on_the_results": {"notes": ["By Löwdin's projections, Cr's d orbitals hold 5.19 electrons, and dxy + dx²−y² − (dxz + dyz)/2 − dz² is +0.05, with z along the axis of Vzz. These counts move charge from anions to cations, so they compare only between sites with like neighbours, and to about 0.03 electron. A positive imbalance makes Vzz more positive, but uneven p orbitals, which aren't counted, often outweigh it.", "At Y1, Y2, Ni, Si1, Si2 and C, a coarser mesh of k-points may change the gradient by up to a quarter, or by 0.04 × 10²¹ V/m² where it is small.", "The remaining notes are on the crystal's structure and ground state.", "The magnetic order is undecided, since the lowest states are too close to rank with confidence."]}, "run_times": {"this_property": ["Our DFT code, r²SCAN single point with electric field gradients, 2 runs (7 atoms, spin-polarised): 1.7 min (1,792 k-points) and 4.1 min (3,600 k-points) on 16 vCPUs (AMD EPYC).", "Our DFT code, r²SCAN single point (7 atoms, 1,152 k-points, spin-polarised): 90 s on 16 vCPUs (AMD EPYC).", "Together these used 2.0 vCPU-hours."]}}